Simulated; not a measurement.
{"formula": "ScV2Ni9", "space_group": "P4/mmm", "property": "orbital make-up of the electronic states", "method": {"name": "r²SCAN, with Löwdin's projections of the states", "program": "our DFT code", "known_error": "In our tests on 61 crystals, our DFT code and VASP agreed within 0.05 eV on a centre and 1 point on a share nine times in ten, but another choice of orbitals often changes a share by 10 to 60% of itself, and typically moves a centre by 0.1 eV, or by 0.3 for an early metal's d and 0.7 for a metal's p."}, "notes": ["Our DFT code projects the states on free atoms' orbitals, made orthogonal by Löwdin's method, and our own script averages over energy, so counts and shares are approximate.", "A shell's centre is the mean energy of the middle 80% of its filled states, over all its element's atoms, and its marks are the means around their 10% and 90% points. Its count includes its share of the bonds, so a formally empty shell has one too.", "Energies are from the Fermi level, and states are counted down to −12 eV, or −17 for Sc 3d and V 3d. A shell may have gaps between its marks, so its centre is a mean and needn't be a level. Weight in a distant band can pull a mark far out, and the centre too.", "Densities of states are of both spins, and are converged to about 5%, except beside narrow peaks and in dips. Those at the Fermi level are averaged over about 0.1 eV, so beside a steep edge they take in its tail.", "The rest of the states lies in shells that aren't named, such as most elements' outer s, or in no orbital, as between the atoms. Most metals' empty p shells aren't projected on, so their neighbours' counts and shares take in part of that weight.", "The d shell of Sc is wide enough to take in part of the neighbours' states, so its weight in the filled states and at the Fermi level can be too high.", "The remaining notes are on the crystal's structure and ground state.", "r²SCAN can give a metal moments that are too large, or that the real one lacks, and can choose the wrong order."], "caution": "The crystal's structure or ground state is in some doubt; see the notes after the results.", "structure": {"cell": {"a": 3.566, "c": 10.742}, "sites": [["Sc", "1a", 0, 0, 0], ["V", "2g", 0, 0, 0.3351], ["Ni", "1c", 0.5, 0.5, 0], ["Ni", "2e", 0, 0.5, 0.5], ["Ni", "2h", 0.5, 0.5, 0.3394], ["Ni", "4i", 0, 0.5, 0.1795]], "relaxed_in": "r²SCAN", "starting_structure": "a calculated one from the Alexandria database"}, "values": {"filled_shells": {"Sc 3d": {"electrons_per_atom": 2.1, "centre_eV": -3.07, "lower_mark_eV": -4.9, "upper_mark_eV": -1.3}, "V 3d": {"electrons_per_atom": 3.9, "centre_eV": -2.94, "lower_mark_eV": -4.9, "upper_mark_eV": -0.6}, "Ni 3d": {"electrons_per_atom": 8.8, "centre_eV": -2.48, "lower_mark_eV": -4.2, "upper_mark_eV": -1.1}}, "states_at_the_fermi_level_per_eV_per_atom": 0.77, "mean_states_per_eV_per_atom_in_ranges_from_the_fermi_level": {"−1.5 to 0 eV": 1.05, "−0.3 to 0 eV": 0.35, "0 to 0.3 eV": 1.03, "0 to 1.5 eV": 1.13}, "shares_at_the_fermi_level_percent": {"V 3d": 50, "Ni 3d": 41, "Sc 3d": 1, "the rest": 8}, "states_at_the_fermi_level_per_eV_per_atom_of_its_element": {"Sc 3d": 0.12, "V 3d": 2.31, "Ni 3d": 0.42}}, "ground_state": {"method": "r²SCAN", "program": "our DFT code", "energy_above_hull_meV_per_atom": 34, "magnetic_order": "antiferromagnetic", "kind_of_order_is_decided_in_this_method": false}, "notes_on_the_results": {"notes": ["Within 1.5 eV of the Fermi level the density of states, per eV and atom and averaged over about 0.1 eV, is highest (2.09) at the lower end of that range. Within 1.5 eV of the Fermi level it is lowest (0.20) at −0.30 eV.", "The remaining notes are on the crystal's structure and ground state.", "The magnetic order is undecided, since the lowest states are too close to rank with confidence."]}, "run_times": {"this_property": ["Our DFT code, r²SCAN single point with density of states (24 atoms, 196 k-points, 1,014-point k-mesh for the density of states, spin-polarised): 88 s on 16 vCPUs (AMD EPYC)."]}}